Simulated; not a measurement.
{"molecule": "Mo(CO)2(N2)", "what": "The cross section and rate for the ionisation of dicarbonyl(dinitrogen)molybdenum by electrons, with its polarisability, in the gas", "formula": "C2MoN2O2", "ligands": {"CO": "carbonyl", "N2": "dinitrogen"}, "about": "Each species is calculated as one molecule in vacuum, in its lowest form found. Molecules are chosen to fill series, and some have never been made.", "series": ["The ions of M(CO)2(N2), in the gas", "The ions of Mo(CO)2L (L neutral), in the gas", "The ions of Mo(CO)ₙ(N2), in the gas"], "method": {"structure": "The lowest form found of the neutral, a singlet, from starts that the learned potential OrbMol-v2 proposed. It was relaxed in ωB97X-D3(BJ), in PySCF.", "cross_section": "The binary-encounter-Bethe (BEB) model of Kim and Rudd (Phys. Rev. A 50, 3954), a formula with no fitted constant, on the binding and kinetic energies of Hartree–Fock orbitals from PySCF 2.15.1. Those are in def2-TZVP. The level with the largest share (100%) of the orbital that ωB97X-D3(BJ)'s ion lacks is moved to ωB97M-V's vertical ionisation energy, as is any that lies above that, and the others keep Hartree–Fock's energies, which are often too deep. The rates depend strongly on those levels, so they're rougher than the peak. It's the total over all the ions that a collision gives, but leaves out excitation followed by autoionisation. Orbitals of like energies are listed together. Atoms beyond Ne have that basis uncontracted, and SBKJC core potentials, after Huo and Kim (Chem. Phys. Lett. 319, 576). Ionisation from those cores is left out.", "on_G₀W₀'s_levels": "The same sum, on ωB97X-D3(BJ)'s orbitals in that basis, with their binding energies from PySCF's G₀W₀ (density-fitted, by analytic continuation), and with no level moved. Each estimates a band of the photoelectron spectrum, without spin–orbit coupling, though beyond about 20 eV a real band often breaks up into satellites. Levels that DFT puts deeper than 40 eV only keep DFT's energies, and are marked so. A level's make-up is Löwdin's, in the free atoms' orbitals.", "dipole_and_polarisability": "ωB97M-V without its VV10 term, in PySCF, with all electrons in x2c-TZVPPall and diffuse functions. The polarisability is the electronic part alone, from the dipole in small static fields."}, "checks_against_measurements": ["On 1 measured peak cross section of a transition metal's compound, BEB on Hartree–Fock's levels is off by 0.30 Å² (2.0%), but that is too few to judge. BEB on G₀W₀'s levels is off by 9.7%.", "The rates, and the cross sections away from the peak, aren't checked.", "On 23 measured first photoelectron bands of transition metals' compounds (mostly closed shells), G₀W₀ is off by a mean of 0.25 eV (2.6%) and at most 0.7 eV, which passes the limit of 5% that was set beforehand. Their deeper levels aren't checked.", "On 16 measured polarisabilities (of hydrides, halides, three metallocenes and OsO4), ωB97M-V is off by a mean of 0.31 Å³ (3.6%), which passes the limit of 6% that was set beforehand, as do its trends. It had no case like this one, so this counts as unchecked."], "vertical_ionisation_energy_eV": {"ωB97M-V": 7.54, "PBE0-D3(BJ)": 7.81, "r²SCAN-D4": 7.9, "B2GP-PLYP-D3(BJ)": 7.96, "CCSD(T)": 7.79}, "Hartree–Fock_orbitals_[binding_eV,kinetic_eV,electrons]": [[8.0, 47.0, 2, "moved to the ionisation energy"], [8.1, 46.9, 2], [8.3, 46.3, 2], [15.5, 54.7, 2], [16.1, 51.5, 8], [16.6, 49.1, 2], [17.4, 43.4, 4], [18.0, 56.1, 2], [20.6, 67.4, 4], [22.7, 61.8, 2], [39.3, 76.6, 4], [40.1, 68.8, 2], [49.4, 48.9, 6], [80.3, 32.4, 2], [308.3, 436.2, 4], [427.1, 602.1, 4], [560.4, 794.4, 4]], "BEB_cross_section_Å²": {"8 eV": 0.0896, "10 eV": 1.1, "12 eV": 2.11, "15 eV": 3.35, "20 eV": 5.74, "30 eV": 9.84, "50 eV": 13.3, "70 eV": 14.4, "100 eV": 14.3, "200 eV": 11.8, "500 eV": 7.2, "1000 eV": 4.44}, "its_peak": {"eV": 82, "Å²": 14.5}, "BEB_rate_coefficient_for_Maxwellian_electrons_m³_per_s": {"kT = 2 eV": {"value": 1.1e-15, "with_the_methods'_highest_and_lowest_ionisation_energies": [9.7e-16, 1.1e-15]}, "kT = 3 eV": {"value": 5.7e-15, "with_the_methods'_highest_and_lowest_ionisation_energies": [5.2e-15, 5.7e-15]}, "kT = 5 eV": {"value": 2.6e-14, "with_the_methods'_highest_and_lowest_ionisation_energies": [2.5e-14, 2.6e-14]}, "kT = 10 eV": {"value": 1.1e-13, "with_the_methods'_highest_and_lowest_ionisation_energies": [1e-13, 1.1e-13]}}, "on_G₀W₀'s_levels": {"G₀W₀_levels_[binding_eV,kinetic_eV,electrons,make-up]": [[7.5, 48.6, 2, "73% Mo 4d"], [7.7, 49.0, 2, "70% Mo 4d"], [7.9, 49.4, 2, "67% Mo 4d, 23% O 2p"], [13.8, 56.0, 2, "47% O 2p, 20% C 2p"], [14.3, 52.8, 8, "51% O 2p, 27% C 2p"], [14.8, 49.2, 2, "54% O 2p, 35% C 2p"], [15.2, 56.1, 2, "58% N 2p, 30% N 2s"], [15.9, 45.3, 4, "88% N 2p"], [17.7, 66.6, 4, "45% O 2p, 23% C 2s"], [19.4, 62.0, 2, "45% N 2s, 42% N 2p"], [33.1, 77.7, 4, "57% O 2s"], [33.8, 70.0, 2, "68% N 2s, 28% N 2p"], [44.3, 49.2, 6, "97% Mo 4p", "DFT's"], [71.2, 32.8, 2, "95% Mo 4s", "DFT's"], [281.8, 435.4, 4, "99% C 1s", "DFT's"], [395.0, 601.3, 4, "100% N 1s", "DFT's"], [523.8, 793.7, 4, "100% O 1s", "DFT's"]], "BEB_cross_section_Å²": {"8 eV": 0.171, "10 eV": 1.31, "12 eV": 2.35, "15 eV": 3.78, "20 eV": 7.04, "30 eV": 11.7, "50 eV": 15.5, "70 eV": 16.6, "100 eV": 16.4, "200 eV": 13.4, "500 eV": 8.12, "1000 eV": 4.98}, "its_peak": {"eV": 79, "Å²": 16.6}, "BEB_rate_coefficient_for_Maxwellian_electrons_m³_per_s": {"kT = 2 eV": 1.3e-15, "kT = 3 eV": 6.7e-15, "kT = 5 eV": 3.1e-14, "kT = 10 eV": 1.3e-13}, "agreement": "Its first level, at 7.47 eV, is 1% below ωB97M-V's vertical ionisation energy. Its peak is 15% above that on Hartree–Fock's levels, and its rate at kT = 3 eV is 18% above theirs."}, "in_ωB97M-V": {"dipole_moment_D": 5.9, "mean_polarisability_Å³": 13.5}, "atoms_in_ωB97X-D3(BJ)_Å": "Mo 0.000 0.000 0.000; C -0.225 1.660 -0.891; O -0.350 2.693 -1.395; C -0.718 0.887 1.516; O -1.133 1.467 2.426; N 1.842 0.523 0.544; N 2.871 0.799 0.842", "run_times": ["ωB97X-D3(BJ) relaxations of a neutral species, with its vibrations, and its single points in four functionals and with spin–orbit coupling, and its ions at that structure, its Hartree–Fock orbitals and its dipole in small fields, in PySCF (7 atoms): 1,300 s on 8 vCPUs (AMD EPYC).", "a repeat of a neutral's Hartree–Fock orbitals, in PySCF (7 atoms): 11 s on 16 vCPUs (AMD EPYC).", "ωB97X-D3(BJ) single points of a neutral and its cation, with the neutral's Hartree–Fock orbitals and G0W0 levels, in PySCF (7 atoms): 48 s on 4 vCPUs (Intel Xeon)."]}